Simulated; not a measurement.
{"formula": "C5H6ClN3", "space_group": "P2_1/c", "property": "refractive index and optical absorption", "method": {"name": "r²SCAN+rVV10 by independent particles, moved to HSE06's gap, without excitons, local fields, phonons or spin–orbit coupling", "program": "dft", "known_error": "In our tests on three crystals of molecules or rare-gas atoms the refractive index was 6 to 9% too high, partly because their relaxed cells are denser than the measured ones."}, "notes": ["Local fields, which are strong in a molecule or a molecular ion, would lower the index most along its bonds, and can halve the birefringence.", "The onsets rest on HSE06's gap, which is too narrow in such crystals, and leave out excitons, which lower a real edge and so take back much of that error, or reverse it. In our two tests, that gap lay 0.3 and 0.4 eV above the measured edge of absorption.", "Coordinates of k are in the reciprocal axes of the conventional cell.", "The remaining notes are on the crystal's structure and ground state.", "In a crystal of molecules, the gap in r²SCAN+rVV10 was typically 35 to 45% narrower than by G₀W₀ in our tests."], "values": {"refractive_index_at_long_wavelengths": 1.84, "electronic_permittivity": 3.37, "refractive_index_at_589_nm": 1.89, "refractive_index_at_589_nm_by_polarisation": {"along b": 1.68, "at 49° from a": 1.9, "at 35° from c": 2.08}, "birefringence_at_long_wavelengths": 0.344, "birefringence_at_589_nm": 0.393, "abbe_number": 20, "onset_of_direct_absorption_at_1_per_μm_eV": 4.23, "onset_above_band_gap_eV": 0.01, "onset_of_direct_absorption_at_10_per_μm_eV": 4.28, "direct_absorption_at_589_nm_per_μm": 0, "efficiency_of_an_ideal_solar_cell_0.5_μm_thick_by_direct_absorption_percent": 0.0}, "structure": {"cell": {"a": 11.508, "b": 3.751, "c": 13.732, "beta": 104.25}, "sites": [["C", "4e", 0.11, 0.0986, 0.1152], ["C", "4e", 0.1296, 0.561, 0.7097], ["C", "4e", 0.2039, 0.1193, 0.0701], ["C", "4e", 0.2429, 0.6917, 0.7525], ["C", "4e", 0.3179, 0.5161, 0.6192], ["H", "4e", 0.0231, 0.206, 0.0776], ["H", "4e", 0.0581, 0.5852, 0.7477], ["H", "4e", 0.262, 0.676, 0.325], ["H", "4e", 0.4006, 0.0824, 0.0034], ["H", "4e", 0.4417, 0.0506, 0.8124], ["H", "4e", 0.4951, 0.0806, 0.3701], ["N", "4e", 0.335, 0.6722, 0.7093], ["N", "4e", 0.4131, 0.0183, 0.0774], ["N", "4e", 0.4775, 0.158, 0.8817], ["Cl", "4e", 0.1842, 0.1941, 0.4515]], "relaxed_in": "r²SCAN+rVV10", "starting_structure": "a measured one from the Crystallography Open Database"}, "ground_state": {"method": "r²SCAN+rVV10", "program": "dft", "energy_above_hull_meV_per_atom": 318, "magnetic_order": "none"}, "notes_on_the_results": {"notes": ["Every transition is moved up by 0.79 eV, which makes the least direct gap 4.23 eV, as in HSE06. That is also its band gap, to within 0.02 eV.", "The transition across r²SCAN+rVV10's least direct gap, at the zone-boundary point k = (0.5, 0, 0), is allowed: its Kane energy 2|p|²/m is 1.07 eV, as a mean over polarisations. That is summed over the 2 transitions within about 0.03 eV of the lowest.", "Some polarisation reaches 1 per μm at 4.23 eV, and at 4.36 eV all of them do, a spread of 0.12 eV. The first polarisation lies along b and the last nearly perpendicular to the bc plane, 90° apart.", "Up to 11 eV, the mean ε₂, smoothed by 0.1 eV, has 5 peaks, of which the lowest in energy and the most prominent are 4.4 at 4.5 eV, 5.9 at 5.3 eV, 3.1 at 6.1 eV and 4.1 at 6.9 eV.", "The remaining notes are on the crystal's structure and ground state.", "Its volume ends 7% smaller than in the measured structure from which it began. The calculation leaves out thermal and zero-point expansion.", "Another structure of this formula, in space group P2_1/c too, made of separate C₅H₆N₃Cl molecules whose atoms are bonded differently, lies 101 meV per atom below the crystal."]}, "run_times": {"this_property": ["HSE06 single point with band energies (60 atoms, 15 k-points, bands at 9 k-points): 32 s on 16 vCPUs (Intel Xeon).", "r²SCAN+rVV10 single point with independent-particle optics (60 atoms, 30 k-points, 238 bands, k·p interpolation between the k-points): 58 s on 16 vCPUs (Intel Xeon).", "r²SCAN+rVV10 single point with independent-particle optics (60 atoms, 30 k-points, 1 k-point for the optics, 83 empty bands): 39 s on 16 vCPUs (Intel Xeon).", "Together these used 34 vCPU-minutes."]}}